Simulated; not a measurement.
{"formula": "Ba2LaNbO6", "space_group": "Pn-3", "property": "relaxed structure and formation energy", "method": {"name": "r²SCAN", "program": "dft", "known_error": "On oxides and halides in our tests, it missed measured formation enthalpies by 0.07 eV per atom and volumes by 1% on average. Its competing phases and elements may have used any of our builds. Put on one zero, their energies agreed within 0.13 meV per atom in nine of ten, but about one magnetic run in fifty ended in another state."}, "notes": ["A learned potential took the relaxation's first steps, and DFT finished it. No distortion of lower symmetry was looked for, except any that an order of spins or orbitals brings, so the crystal may be unstable against one.", "The hull is built from a list of measured and predicted phases of these elements, in the same method. Most of those were relaxed by a learned potential and then loosely by DFT, which in a few left the potential's cell as it was.", "In our tests the cohesive energies of 22 transition metals missed by 0.4 eV per atom on average, and a compound carries its elements' errors in proportion.", "A label such as Ba1 counts that element's sites, in the structure's order.", "The formation energy is relative to bcc Ba, double hcp La, bcc Nb and O₂ molecules.", "In a wide-gap oxide of Ti, V, Nb, Ta, Mo or W, the gap in r²SCAN is typically 0 to 15% below the measured edge of absorption, by our tests."], "structure": {"origin_choice": 2, "cell": {"a": 8.67}, "sites": [["Ba", "2a", 0.25, 0.25, 0.25], ["Ba", "6d", 0.25, 0.75, 0.75], ["La", "4b", 0, 0, 0], ["Nb", "4c", 0.5, 0.5, 0.5], ["O", "24h", 0.0238, 0.527, 0.772]], "relaxed_in": "r²SCAN", "before_relaxation": {"source": "a calculated one from the Materials Project", "space_group": "Pn-3", "origin_choice": 2, "cell": {"a": 8.761}, "sites": [["Ba", "2a", 0.25, 0.25, 0.25], ["Ba", "6d", 0.25, 0.75, 0.75], ["La", "4b", 0, 0, 0], ["Nb", "4c", 0.5, 0.5, 0.5], ["O", "24h", 0.0235, 0.5266, 0.7705]]}}, "values": {"formation_energy_eV_per_atom": -3.283, "energy_above_hull_meV_per_atom": 12, "cohesive_energy_eV_per_atom": 6.43, "band_gap_eV": 3.6, "gap_is_direct": true, "least_direct_gap_eV": 3.6, "density_g_per_cm3": 6.14, "volume_Å3_per_atom": 16.3, "magnetic_order": "none", "dimensions_of_bonding": 3, "is_polar": false, "nearest_neighbours_Å": {"Nb–O": 2.0, "La–O": 2.38, "Ba–O": 2.76}, "neighbours": {"Ba1": "12 O at 3.07 Å", "Ba2": "12 O (4 at 2.76, 4 at 3.11 and 4 at 3.38 Å) [distorted BaO₁₂ cuboctahedron]", "La": "6 O at 2.38 Å [LaO₆ octahedron]", "Nb": "6 O at 2.00 Å [NbO₆ octahedron]", "O": "1 Nb at 2.00 Å, 1 La at 2.38 Å and 4 Ba at 2.76 to 3.38 Å"}, "shortest_distances_of_other_pairs_Å": {"Ba–La": 3.75, "Ba–Nb": 3.75}, "lowest_mixture_of_other_formulas": [{"formula": "Ba4Nb2O9", "space_group": "P6_3/m", "share_of_atoms": 0.75, "formation_energy_eV_per_atom": -3.145, "structure_is_from": "the Materials Project"}, {"formula": "La2O3", "space_group": "P-3m1", "share_of_atoms": 0.25, "formation_energy_eV_per_atom": -3.683, "structure_is_from": "the Materials Project"}], "energy_above_that_mixture_meV_per_atom": -3}, "measured": ["Measured on Ba2LaNbO6 (C2/m): volume 15.61 Å³/atom (300 K, diffraction).", "Measured on Ba2LaNbO6 (C2/m): volume 16.10 Å³/atom (diffraction)."], "notes_on_the_results": {"notes": ["Through its 12 O, each Ba shares faces with 6 Ba, 4 La and 4 Nb, and corners with 12 Ba. Through its 6 O, La shares faces with 8 Ba, and corners with 6 Nb. Through its 6 O, Nb shares faces with 8 Ba, and corners with 6 La.", "The crystal lies 12 meV per atom above another structure of this formula, a measured one (COD 1528503) in space group C2/m. That structure has a formation energy of −3.296 eV per atom and 16.2 Å³ per atom, and is listed with 10 atoms in its primitive cell. On its own mesh of k-points, that structure's gap is 3.6 eV in r²SCAN.", "No moments survive from a start with parallel spins.", "The band gap is direct, at Γ."]}, "run_times": {"relaxation_and_ground_state": ["The learned potential PET-MAD, first guess at the structure, which DFT may not use (40 atoms): 11 s on 4 vCPUs (AMD EPYC).", "r²SCAN single point (40 atoms, 3×3×3 k-mesh, spin-polarised): 9 s on 16 vCPUs (Intel Xeon).", "r²SCAN single point (40 atoms, 54 k-points): 35 s on 4 vCPUs (Intel Xeon).", "r²SCAN relaxation (40 atoms, 3×3×3 k-mesh, 4 steps): 9 s on 16 vCPUs (Intel Xeon).", "r²SCAN single point with band energies (40 atoms, 3×3×3 k-mesh, bands at 31 k-points): 27 s on 16 vCPUs (Intel Xeon).", "r²SCAN single point with band energies (40 atoms, 3×3×3 k-mesh, bands at 3 k-points): 14 s on 4 vCPUs (Intel Xeon).", "Together these used 16 vCPU-minutes."]}}